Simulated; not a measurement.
{"formula": "LaRh3Ge2", "space_group": "P6/mmm", "property": "Bader charges", "method": {"name": "r²SCAN, with Bader's analysis of the density", "program": "our DFT code", "known_error": "In our tests on over 100 crystals, our DFT code's and VASP's mean charges of an element differed by 0.01 e in the median, and by about 0.3 e at most, in perchlorates, where our DFT code's match a calculation with all the electrons."}, "notes": ["A Bader charge is not an oxidation state: in a salt it's usually smaller, and in an alloy it also counts how the atoms share the space.", "Our own script averages the atoms' charges, and gives any maximum of the density on a bond between two like atoms of a non-metal or metalloid to those atoms.", "Electrons between the atoms, as in an electride, count as an atom's unless the density has a maximum there."], "structure": {"cell": {"a": 5.678, "c": 3.76}, "sites": [["La", "1a", 0, 0, 0], ["Rh", "3g", 0.5, 0, 0.5], ["Ge", "2c", "1/3", "2/3", 0]], "relaxed_in": "r²SCAN", "starting_structure": "a calculated one from the Open Quantum Materials Database"}, "values": {"mean_charges_e": {"La": 1.64, "Rh": -0.64, "Ge": 0.14}, "mean_basin_volumes_Å3": {"La": 21.0, "Rh": 18.5, "Ge": 14.3}}, "ground_state": {"method": "r²SCAN", "program": "our DFT code", "energy_above_hull_meV_per_atom": 21, "magnetic_order": "none"}, "notes_on_the_results": {"notes": ["The remaining notes are on the crystal's structure and ground state.", "The crystal lies 21 meV per atom above another structure of this formula, one built by analogy with a form of LaRh₃Si₂, in space group Imma."]}, "run_times": {"this_property": ["Our DFT code, r²SCAN single point with Bader charges (6 atoms, 1,053 k-points): 21 s on 4 vCPUs (AMD EPYC)."]}}